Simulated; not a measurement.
{"formula": "C8H13NO2", "space_group": "P2_1", "property": "band gap under pressure", "method": {"name": "r²SCAN+rVV10, from cells of slightly less and more volume with the shape and atoms relaxed, at 0 K", "program": "dft", "known_error": "In our tests of r²SCAN on nine mostly stiff crystals without moments, the gap's dE/d ln V was on average 1.0 eV from the measured one and its dE/dP 7 meV per GPa, though a soft crystal's error per GPa can be many times that."}, "notes": ["Its molecules, chains or layers are only weakly bound to one another, so the modulus, and any slope per GPa, is rough.", "The remaining notes are on the crystal's structure and ground state.", "In a crystal of molecules, the gap in r²SCAN+rVV10 was typically 35 to 45% narrower than by G₀W₀ in our tests."], "caution": "Some of these results are doubtful; see the notes after them.", "values": {"gap_slope_with_pressure_meV_per_GPa": -44.7, "gap_slope_with_log_volume_eV": 0.48, "least_direct_gap_slope_with_log_volume_eV": 0.33, "hydrostatic_bulk_modulus_GPa": 10.8}, "structure": {"cell": {"a": 4.893, "b": 7.696, "c": 10.579, "beta": 97.34}, "sites": [["C", "2a", 0.0266, 0, 0.0043], ["C", "2a", 0.0744, 0.0476, 0.145], ["C", "2a", 0.1273, 0.2787, 0.4369], ["C", "2a", 0.2465, 0.4184, 0.3603], ["C", "2a", 0.373, 0.0194, 0.2042], ["C", "2a", 0.4311, 0.828, 0.2342], ["C", "2a", 0.4451, 0.1311, 0.3242], ["C", "2a", 0.4556, 0.3243, 0.2928], ["H", "2a", 0.0581, 0.4689, 0.8019], ["H", "2a", 0.0119, 0.1825, 0.1572], ["H", "2a", 0.1066, 0.8709, -0.0123], ["H", "2a", 0.0837, 0.4745, 0.2916], ["H", "2a", 0.1926, 0.5006, 0.0326], ["H", "2a", 0.1322, 0.091, 0.9476], ["H", "2a", 0.1761, 0.0114, 0.4507], ["H", "2a", 0.2966, 0.7816, 0.3018], ["H", "2a", 0.336, 0.526, 0.4189], ["H", "2a", 0.3503, 0.593, 0.6293], ["H", "2a", 0.3556, 0.3058, 0.7241], ["H", "2a", 0.3928, 0.7479, 0.1486], ["H", "2a", 0.4897, 0.5658, 0.8628], ["O", "2a", 0.052, 0.7994, 0.4919], ["O", "2a", 0.3934, 0.8868, 0.7768], ["N", "2a", 0.2437, 0.1255, 0.4144]], "relaxed_in": "r²SCAN+rVV10", "starting_structure": "a measured one from the Crystallography Open Database"}, "ground_state": {"method": "r²SCAN+rVV10", "program": "dft", "energy_above_hull_meV_per_atom": 119, "band_gap_eV": 3.79, "magnetic_order": "none"}, "notes_on_the_results": {"notes": ["With 2% less and more volume (steps of 0.02 in ln V), and the shape and atoms relaxed, the pressure changes by +0.24 and −0.20 GPa, which is a bulk modulus of 10.8 GPa. Each 1% of volume changes a by 0.21%, b by 0.24% and c by 0.53%, and the angles too.", "The r²SCAN+rVV10 gap changes by −10 meV when squeezed and by +9 meV when stretched, so dE/d ln V is 0.48 eV and dE/dP is −44.7 meV per GPa.", "The least direct gap changes by −7 meV when squeezed and by +7 meV when stretched, so its dE/d ln V is 0.33 eV and its dE/dP is −30.6 meV per GPa.", "A slope of under 1 eV in the volume is within the method's error, so even its sign is unsure.", "The remaining notes are on the crystal's structure and ground state.", "Its volume ends 8% smaller than in the measured structure from which it began. The calculation leaves out thermal and zero-point expansion."]}, "run_times": {"this_property": ["r²SCAN+rVV10 relaxation in a fixed cell, 9 runs (48 atoms, 96 k-points): from 18 s (4 steps) to 98 s (9 steps) on 16 vCPUs, summing to 7.3 min.", "r²SCAN+rVV10 single point with band energies, 3 runs (48 atoms, 30 k-points, bands at 39 k-points): 8 to 11 s each on 16 vCPUs (AMD EPYC), summing to 27 s.", "Together these used 2.1 vCPU-hours."]}}